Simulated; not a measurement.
{"formula": "Rb2KZnF6", "space_group": "I4/m", "property": "Bader charges", "method": {"name": "r²SCAN, with Bader's analysis of the density", "program": "our DFT code", "known_error": "In our tests on over 100 crystals, our DFT code's and VASP's mean charges of an element differed by 0.01 e in the median, and by about 0.3 e at most, in perchlorates, where our DFT code's match a calculation with all the electrons."}, "notes": ["A Bader charge is not an oxidation state: in a salt it's usually smaller, and in an alloy it also counts how the atoms share the space.", "Our own script averages the atoms' charges, and gives any maximum of the density on a bond between two like atoms of a non-metal or metalloid to those atoms.", "Electrons between the atoms, as in an electride, count as an atom's unless the density has a maximum there.", "The remaining notes are on the crystal's structure and ground state.", "Without a U, r²SCAN can turn an insulating oxide or halide with moments into a metal.", "r²SCAN can give a metal moments that are too large, or that the real one lacks, and can choose the wrong order."], "caution": "The crystal's structure or ground state is in some doubt; see the notes after the results.", "values": {"mean_charges_e": {"Rb": 0.91, "K": 0.89, "Zn": 1.71, "F": -0.74}, "mean_basin_volumes_Å3": {"Rb": 26.1, "K": 17.3, "Zn": 7.3, "F": 15.7}}, "structure": {"cell": {"a": 6.184, "c": 8.943}, "sites": [["Rb", "4d", 0, 0.5, 0.25], ["K", "2a", 0, 0, 0], ["Zn", "2b", 0, 0, 0.5], ["F", "4e", 0, 0, 0.2793], ["F", "8h", 0.2502, 0.3163, 0]], "relaxed_in": "r²SCAN", "starting_structure": "a calculated one from the Alexandria database"}, "ground_state": {"method": "r²SCAN", "program": "our DFT code", "energy_above_hull_meV_per_atom": 0, "magnetic_order": "ferromagnetic", "kind_of_order_is_decided_in_this_method": false}, "notes_on_the_results": {"notes": ["The remaining notes are on the crystal's structure and ground state.", "The crystal's relaxation began in space group P-1 with 10 atoms in the primitive cell, and ended within 0.03 Å of the higher symmetry of space group I4/m.", "The magnetic order is undecided, since the lowest states are too close to rank with confidence."]}, "run_times": {"this_property": ["Our DFT code, r²SCAN single point with Bader charges (10 atoms, 8×8×8 k-mesh, spin-polarised): 73 s on 16 vCPUs (Intel Xeon)."]}}